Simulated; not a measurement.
{"formula": "BaRhIn3Sn", "space_group": "Pmma", "property": "electric field gradients and quadrupole couplings", "method": {"name": "r²SCAN", "program": "dft", "known_error": "In our tests on 74 crystals, 83 quadrupole couplings of various elements lay typically 10% from the measured ones, and within 25% four times in five, though small ones can be far off."}, "notes": ["The gradients are for atoms at rest. Vzz is the tensor's principal value of largest size. A coupling is the size of eQVzz/h, for the isotope's tabulated quadrupole moment Q (Stone, IAEA, INDC(NDS)-0833, 2021). A site's number counts its element's sites in the structure's order.", "Spin–orbit coupling is left out, which can move the gradients at and beside In and Sn. In our tests it moved some heavy elements' by next to nothing, and Bi's in Bi₂Se₃ by over half."], "caution": "Some of these results are doubtful; see the notes after them.", "values": {"sites": {"Ba": {"Vzz_1e21_V_per_m2": -5.33, "asymmetry": 0.39, "isotope": "137Ba", "quadrupole_coupling_size_MHz": 30.4, "highest_NQR_line_MHz": 15.6}, "Rh": {"Vzz_1e21_V_per_m2": -1.42, "asymmetry": 0.44}, "In1": {"Vzz_1e21_V_per_m2": -24.8, "asymmetry": 0.19, "Vzz_axis": "towards a neighbouring Rh", "isotope": "115In", "quadrupole_coupling_size_MHz": 463, "highest_NQR_line_MHz": 77.0}, "In2": {"Vzz_1e21_V_per_m2": 11.3, "asymmetry": 0.76, "Vzz_axis": "at 89° to its shortest bond (to Rh)", "isotope": "115In", "quadrupole_coupling_size_MHz": 210, "highest_NQR_line_MHz": 33.3}, "Sn": {"Vzz_1e21_V_per_m2": 7.22, "asymmetry": 0.19}}}, "structure": {"cell": {"a": 8.753, "b": 4.44, "c": 8.043}, "sites": [["Ba", "2e", 0.25, 0, 0.3963], ["Rh", "2e", 0.25, 0, 0.8301], ["In", "2a", 0, 0, 0], ["In", "4j", 0.0725, 0.5, 0.708], ["Sn", "2f", 0.25, 0.5, 0.0574]], "relaxed_in": "r²SCAN", "starting_structure": "a calculated one, made by putting other elements into a structure from the Materials Project or the Crystallography Open Database and relaxing it with the learned potential PET-OMat"}, "ground_state": {"method": "r²SCAN", "program": "dft", "energy_above_hull_meV_per_atom": 56, "magnetic_order": "none"}, "notes_on_the_results": {"notes": ["By Löwdin's projections, In1's p orbital along the axis of Vzz holds 0.78 electrons, and the two across it 0.59 each on average; In2's p orbital along the axis of Vzz holds 0.58 electrons, and the two across it 0.70 each on average. These counts move charge from anions to cations, so they compare only between sites with like neighbours, and to about 0.03 electron. In our tests an imbalance of under 0.2 electron followed the gradient poorly.", "At Ba, Rh and Sn, a coarser mesh of k-points may change the gradient by up to a quarter, or by 0.04 × 10²¹ V/m² where it is small."]}, "run_times": {"this_property": ["r²SCAN single point with electric field gradients, 2 runs (12 atoms): 12 s (300 k-points) and 20 s (600 k-points) on 16 vCPUs (AMD EPYC).", "r²SCAN single point (12 atoms, 300 k-points): 20 s on 16 vCPUs (AMD EPYC).", "Together these used 14 vCPU-minutes."]}}